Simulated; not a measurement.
{"formula": "CsMg3ZnP3", "space_group": "Pmm2", "property": "relaxed structure and formation energy", "method": {"name": "r²SCAN", "program": "dft", "known_error": "On compounds other than oxides and halides in our tests, it missed measured formation enthalpies by 0.06 eV per atom and volumes by 1.6% on average. Its competing phases and elements may have used any of our builds. Put on one zero, their energies agreed within 0.13 meV per atom in nine of ten, but about one magnetic run in fifty ended in another state."}, "notes": ["A learned potential took the relaxation's first steps, and DFT finished it. No distortion of lower symmetry was looked for, except any that an order of spins or orbitals brings, so the crystal may be unstable against one.", "The hull is built from a list of measured and predicted phases of these elements, in the same method. Most of those were relaxed by a learned potential and then loosely by DFT, which in a few left the potential's cell as it was.", "A label such as Mg1 counts that element's sites, in the structure's order.", "Our list of phases has no other structure of this formula, so none was compared.", "The gap in r²SCAN is typically 20 to 30% too narrow, by our tests."], "structure": {"cell": {"a": 4.209, "b": 4.37, "c": 10.534}, "sites": [["Cs", "1a", 0, 0, 0], ["Mg", "1b", 0, 0.5, 0.3535], ["Mg", "1c", 0.5, 0, 0.3421], ["Mg", "1c", 0.5, 0, 0.65], ["Zn", "1b", 0, 0.5, 0.6593], ["P", "1a", 0, 0, 0.501], ["P", "1d", 0.5, 0.5, 0.2252], ["P", "1d", 0.5, 0.5, 0.7709]], "relaxed_in": "r²SCAN", "before_relaxation": {"source": "a calculated one from the Open Quantum Materials Database", "space_group": "Pmm2", "cell": {"a": 4.232, "b": 4.38, "c": 10.563}, "sites": [["Cs", "1a", 0, 0, 0], ["Mg", "1b", 0, 0.5, 0.3517], ["Mg", "1c", 0.5, 0, 0.3415], ["Mg", "1c", 0.5, 0, 0.6504], ["Zn", "1b", 0, 0.5, 0.6576], ["P", "1a", 0, 0, 0.5004], ["P", "1d", 0.5, 0.5, 0.2232], ["P", "1d", 0.5, 0.5, 0.772]]}}, "values": {"formation_energy_eV_per_atom": -0.719, "energy_above_hull_meV_per_atom": 7, "cohesive_energy_eV_per_atom": 2.9, "band_gap_eV": 1.67, "gap_is_direct": false, "least_direct_gap_eV": 1.79, "density_g_per_cm3": 3.12, "volume_Å3_per_atom": 24.22, "magnetic_order": "none", "dimensions_of_bonding": 3, "is_polar": true, "nearest_neighbours_Å": {"Zn–P": 2.41, "Mg–P": 2.5, "Cs–P": 3.85}, "neighbours": {"Cs": "8 P (4 at 3.85 and 4 at 3.88 Å) [CsP₈ cube]", "Mg1 and Mg2": "4 P at 2.50 to 2.69 Å [MgP₄ tetrahedron, angles 103 to 121°]", "Mg3": "4 P (2 at 2.53 and 2 at 2.63 Å) and 4 Zn at 3.04 Å [MgP₄ tetrahedron, angles 107 to 120°]", "Zn": "4 P (2 at 2.41 and 2 at 2.75 Å, the nearest two 122° apart) and 4 Mg at 3.04 Å [ZnP₄ tetrahedron, uneven bonds, angles 105 to 122°]", "P1": "6 Mg (2 at 2.63, 2 at 2.68 and 2 at 2.69 Å) and 2 Zn at 2.75 Å", "P2": "4 Mg (2 at 2.50 and 2 at 2.51 Å) and 4 Cs at 3.85 Å", "P3": "2 Zn at 2.41 Å, 2 Mg at 2.53 Å and 4 Cs at 3.88 Å"}, "shortest_distances_of_other_pairs_Å": {"Mg–Mg": 3.04}, "lowest_mixture_of_other_formulas": [{"formula": "CsMg4P3", "space_group": "P4/mmm", "share_of_atoms": 0.5, "formation_energy_eV_per_atom": -0.815, "structure_is_by_analogy": true}, {"formula": "CsMg2Zn2P3", "space_group": "Pmmm", "share_of_atoms": 0.5, "formation_energy_eV_per_atom": -0.637, "structure_is_from": "OQMD"}], "energy_above_that_mixture_meV_per_atom": 7}, "notes_on_the_results": {"notes": ["Through its 4 P, Mg1 shares edges with 4 Mg and 1 Zn, and corners with 8 Mg (Mg–P–Mg 109 to 115°) and 2 Zn. Through its 4 P, Mg2 shares edges with 5 Mg, and corners with 6 Mg (Mg–P–Mg 103 to 178°) and 4 Zn. Through its 4 P, Mg3 shares edges with 1 Mg and 4 Zn, and corners with 10 Mg (Mg–P–Mg 107 to 178°). Through its 4 P, Zn shares edges with 5 Mg, and corners with 6 Mg and 4 Zn (Zn–P–Zn 105 to 122°). That count leaves out Cs.", "The formation energy is relative to bcc Cs, hcp Mg, hcp Zn and black P (measured enthalpies usually start from red P or else from white P, which lies higher).", "The relaxed crystal is itself among the listed phases, one from OQMD.", "No moments survive from a start with parallel spins.", "The band gap is indirect, from Γ to the zone-boundary point k = (0.5, 0.5, 0). The least direct gap lies at Γ. Here k is in the reciprocal axes of the conventional cell."]}, "run_times": {"relaxation_and_ground_state": ["The learned potential PET-MAD, first guess at the structure, which DFT may not use (8 atoms): 13 s on 4 vCPUs (AMD EPYC).", "r²SCAN single point, 2 runs (8 atoms): 19 s (60 k-points, spin-polarised) and 23 s (196 k-points) on 4 vCPUs (Intel Xeon).", "r²SCAN relaxation (8 atoms, 60 k-points, 4 steps): 14 s on 4 vCPUs (Intel Xeon).", "r²SCAN single point with band energies, 2 runs (8 atoms, 60 k-points): 11 s (bands at 8 k-points) and 16 s (bands at 84 k-points) on 4 vCPUs (Intel Xeon).", "Together these used 6.4 vCPU-minutes."]}}